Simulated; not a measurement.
{"formula": "Mn3TiO8", "space_group": "P6_3mc", "property": "electric field gradients and quadrupole couplings", "method": {"name": "r²SCAN+U (U = 1.7 eV on Mn and 1.4 eV on Ti)", "program": "dft", "known_error": "In our tests on 74 crystals, none a known magnet or with a U, 83 quadrupole couplings lay typically 10% from the measured ones, but small ones can be far off, and in four salts with nearly degenerate d orbitals Fe's Mössbauer splittings were mostly 1.6 to 3 times too large."}, "notes": ["The gradients are for atoms at rest. Vzz is the tensor's principal value of largest size. A coupling is the size of eQVzz/h, for the isotope's tabulated quadrupole moment Q (Stone, IAEA, INDC(NDS)-0833, 2021). A site's number counts its element's sites in the structure's order.", "The gradients are those of the magnetic state, whose order, uneven filling of the orbitals or slight distortion can give a site a gradient or an asymmetry that the structure's symmetry forbids. Where it makes a site's atoms differ, the largest is given. An NQR line leaves out the hyperfine field of that order, which would split it.", "The remaining notes are on the crystal's structure and ground state.", "In our tests on oxides, the gap in r²SCAN with a U missed measured ones by 0.5 eV on average, and was about as often too wide as too narrow.", "r²SCAN+U can choose the wrong magnetic order, or give one to a crystal that really has none."], "caution": "Some of these results are doubtful; see the notes after them.", "structure": {"cell": {"a": 5.686, "c": 8.936}, "sites": [["Mn", "6c", 0.1681, 0.8319, 0], ["Ti", "2b", "1/3", "2/3", 0.2821], ["O", "2a", 0, 0, 0.1032], ["O", "2b", "1/3", "2/3", 0.8908], ["O", "6c", 0.1653, 0.8347, 0.3874], ["O", "6c", 0.4805, 0.5195, 0.1206]], "relaxed_in": "r²SCAN+U (U = 1.7 eV on Mn and 1.4 eV on Ti)", "starting_structure": "a calculated one from the Alexandria database"}, "values": {"sites": {"Mn": {"Vzz_1e21_V_per_m2": -1.74, "asymmetry": 0.98, "isotope": "55Mn", "quadrupole_coupling_size_MHz": 13.9, "highest_NQR_line_MHz": 3.68}, "Ti": {"Vzz_1e21_V_per_m2": -1.76, "asymmetry": 0.0, "isotope": "49Ti", "quadrupole_coupling_size_MHz": 10.5, "highest_NQR_line_MHz": 2.25}, "O1": {"Vzz_1e21_V_per_m2": -4.22, "asymmetry": 0.0, "isotope": "17O", "quadrupole_coupling_size_MHz": 2.61, "highest_NQR_line_MHz": 0.783}, "O2": {"Vzz_1e21_V_per_m2": -3.16, "asymmetry": 0.0, "isotope": "17O", "quadrupole_coupling_size_MHz": 1.96, "highest_NQR_line_MHz": 0.588}, "O3": {"Vzz_1e21_V_per_m2": -7.33, "asymmetry": 0.09, "isotope": "17O", "quadrupole_coupling_size_MHz": 4.53, "highest_NQR_line_MHz": 1.36}, "O4": {"Vzz_1e21_V_per_m2": -7.17, "asymmetry": 0.44, "isotope": "17O", "quadrupole_coupling_size_MHz": 4.44, "highest_NQR_line_MHz": 1.29}}}, "ground_state": {"method": "r²SCAN+U", "program": "dft", "energy_above_hull_meV_per_atom": 49, "magnetic_order": "ferromagnetic"}, "notes_on_the_results": {"notes": ["By Löwdin's projections, Mn's d orbitals hold 4.97 electrons, and dxy + dx²−y² − (dxz + dyz)/2 − dz² is −0.01, with z along the axis of Vzz. These counts move charge from anions to cations, so they compare only between sites with like neighbours, and to about 0.03 electron. A positive imbalance makes Vzz more positive, but uneven p orbitals, which aren't counted, often outweigh it.", "Where the asymmetry is near 1, Vzz's sign and axis say little.", "The remaining notes are on the crystal's structure and ground state.", "Learned potentials relaxed some other structures of this formula and put them higher, and DFT didn't calculate them, so one may still be lower."]}, "run_times": {"this_property": ["r²SCAN+U single point with electric field gradients (24 atoms, 294 k-points, spin-polarised): 34 s on 16 vCPUs (AMD EPYC).", "r²SCAN+U single point (24 atoms, 294 k-points, spin-polarised): 27 s on 16 vCPUs (AMD EPYC).", "Together these used 16 vCPU-minutes."]}}